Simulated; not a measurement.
{"formula": "Ca3SbP", "space_group": "Pmma", "property": "Bader charges", "method": {"name": "r²SCAN+rVV10, with Bader's analysis of the density", "program": "our DFT code", "known_error": "In our tests on over 100 crystals, our DFT code's and VASP's mean charges of an element differed by 0.01 e in the median, and by about 0.3 e at most, in perchlorates, where our DFT code's match a calculation with all the electrons."}, "notes": ["Sites are numbered by element in the order of the structure's list, and are given only where an element's atoms differ by 0.05 e or more.", "A Bader charge is not an oxidation state: in a salt it's usually smaller, and in an alloy it also counts how the atoms share the space.", "Our own script averages the atoms' charges, and gives any maximum of the density on a bond between two like atoms of a non-metal or metalloid to those atoms.", "Electrons between the atoms, as in an electride, count as an atom's unless the density has a maximum there.", "The values leave out spin–orbit coupling."], "caution": "The crystal's structure or ground state is in some doubt; see the notes after the results.", "structure": {"cell": {"a": 6.565, "b": 5.324, "c": 8.377}, "sites": [["Ca", "2a", 0, 0, 0], ["Ca", "2e", 0.25, 0, 0.3771], ["Ca", "2f", 0.25, 0.5, 0.7659], ["Sb", "2f", 0.25, 0.5, 0.162], ["P", "2e", 0.25, 0, 0.7061]], "relaxed_in": "r²SCAN+rVV10", "starting_structure": "a calculated one from the Alexandria database"}, "values": {"mean_charges_e": {"Ca": 1.39, "Sb": -2.06, "P": -2.12}, "charges_of_unlike_sites_e": {"Ca1": 1.35, "Ca2": 1.42, "Ca3": 1.41}, "mean_basin_volumes_Å3": {"Ca": 15.7, "Sb": 55.5, "P": 43.9}}, "ground_state": {"method": "r²SCAN+rVV10", "program": "our DFT code", "energy_above_hull_meV_per_atom": 57, "magnetic_order": "none"}, "notes_on_the_results": {"notes": ["The remaining notes are on the crystal's structure and ground state.", "The crystal lies 57 meV per atom above another structure of this formula, one from Alexandria in space group Pnma.", "The ground state's bands, in r²SCAN+rVV10, touch or overlap only slightly, and that functional can close a real gap."]}, "run_times": {"this_property": ["Our DFT code, r²SCAN+rVV10 single point with Bader charges (10 atoms, 320 k-points): 12 s on 16 vCPUs (Intel Xeon)."]}}